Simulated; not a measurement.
{"step": "Ti(CH3CH(CH3)O)2* → Ti(CH3CH(CH3)O)* + CH3CH(CH3)O*", "face": "Ti₅Si₃(0001)", "about": "Part of a network of reactions for the thermal atomic layer deposition of Ti5Si3 on itself. The slab was cut from the crystal at rev-vdW-DF2's lattice (a = 7.444, c = 5.105 Å), and is 7.7 Å thick, with its lowest 53% of atoms held and Si and Ti outermost. In rev-vdW-DF2 it had the lowest surface energy of 13 endings of 3 low-index faces that aren't polar, each in its smallest cell, at chemical potentials midway between those of the film's equilibria with its two neighbouring solids. It's a magnet in rev-vdW-DF2, with up to 0.3 μB on an atom, and the learned potentials that proposed its structures take no spin. In rev-vdW-DF2's tests of this slab with Cl, CO and an adatom, a finer k-mesh than the energies' moved an energy of adsorption by up to 0.005 eV (0.2%), and more held layers by 0.08 eV (3.8%), where the percentages are of those energies' mean size. The moments lie in the slab's held underside, and the calculated crystal has none. They vary by a few μB a cell with the method and the k-mesh, at little cost in energy. r²SCAN+rVV10 would make the clean slab a stronger magnet, and 10 meV an atom lower than without spin, but that state isn't used.", "method": "Plane-wave PAW DFT in our DFT code. rev-vdW-DF2 made the structures and vibrations, from starts that learned potentials proposed, and r²SCAN+rVV10, optB88-vdW and RPBE are single points on those structures. optB88-vdW is close kin to rev-vdW-DF2, so their agreement shows little, and RPBE has no dispersion, so it binds large fragments too weakly. A star marks what is adsorbed. Each fragment is alone in its cell on a clean face, where a film that grows is crowded and rough. Energies are electronic, with no zero-point energy unless they say so. The slab is Ti54Si36, with its lowest 48 atoms held, in a cell of 1.44 nm² by 25 Å, with a dipole correction. Its k-mesh is 2×2 shifted for structures and 3×3 shifted for energies, which are extrapolated from a Gaussian smearing of 0.2 eV. Each energy had a search for lower electronic states. rev-vdW-DF2's also tested for a magnet, and the other methods have spin only where it found one. Wavenumbers are with the slab held still, so by the reduced mass the stretch of a bond to one of its atoms is too low, by up to about half where that atom is much the lighter. Reactants and products are each at their lowest found, and apart, from runs that aren't among those timed here. Atoms count as bonded within 1.22 times the sum of their covalent radii plus 0.1 Å, and hollows of different stacking aren't told apart.", "search": "The learned potential PET-MAD began 18 scans and 40 guesses with the bonds half made, and refined the lowest, which it also tried at 24 other places. Another learned potential climbed from 32 copies of the lowest tops. DFT tried 3 of the lowest paths, and a lower one may exist. Moves between sites and conformers are taken to be faster than the step. One calculator jumped between all these structures, which is the likely cause of any warning on its trajectory's energy.", "known_errors": ["Against 15 barriers of small molecules on Ru, Rh, Ir and NiAl, derived from measurements (three are those of functionals that match molecular beams, one of them RPBE), the mean absolute error was 0.41 eV (46% of the mean size) in rev-vdW-DF2, 0.50 (55%) in r²SCAN+rVV10, 0.35 (39%) in optB88-vdW and 0.16 (18%) in RPBE. On average rev-vdW-DF2 put the 7 from the gas 0.56 eV (77%) too low, the 5 splittings on the surface 0.29 eV (31%) too low and the 3 recombinations 0.28 eV (22%) too high. In rev-vdW-DF2, 29 differences between them of over 0.2 eV (0.87 on average) were 58% off, and 86% had the right sign. So rev-vdW-DF2 missed our pass mark (0.2 eV and 25%, with differences under 50% off and 85% right in sign). RPBE met it. Trends between faces are barely tested. No measured case had a halogen, a precursor or a large ligand, or was on Mo or a silicide.", "In all 26 whole reactions that were checked against tabulated enthalpies (of metal halides, carbonyls and RuO₄), all four methods put the way from the gaseous precursor to the film too far uphill, by a mean 1.6 to 1.9 eV a molecule (47% to 57% of the mean size). Their spread doesn't show this error, and how it's shared among the steps is unknown.", "A random 162 steps were searched again on PET-MAD alone, about three times as hard and from another seed. In rev-vdW-DF2 its top was over 0.1 eV lower (about 14% of a typical barrier) in 24, and that much higher in 11. Only 10 of the lower ones were converged saddles that lead to the products, and those were at most 0.5 eV lower.", "As a test of the program alone, VASP made r²SCAN+rVV10 single points on the same structures for 1099 steps of smaller fragments without spin. Its barriers differed from our DFT code's by a mean 0.004 eV (0.6% of their mean size), and by at most 0.03."], "outcome": "The top is a saddle that was converged on DFT's forces, with a negative curvature along its mode. DFT relaxations from its two sides gave the structures before and after it. Those could stop at 0.05 eV/Å, so either may be a shelf and no true minimum.", "top_above_the_reactants_eV": {"rev-vdW-DF2": 0.68, "r²SCAN+rVV10": 0.74, "optB88-vdW": 0.69, "RPBE": 0.78, "range": "0.10 eV, 14% of their mean size (0.06 eV without RPBE)"}, "reaction_energy_eV": {"rev-vdW-DF2": -0.52, "r²SCAN+rVV10": -0.55, "optB88-vdW": -0.46, "RPBE": -0.18, "range": "0.37 eV, 87% of their mean size (0.09 eV without RPBE)", "signs": "agree"}, "rates": {"about": "By transition-state theory, at kT/h over the highest in free energy of the top and the two sides, with no tunnelling, diffusion or count of equivalent paths. Where two fragments meet, a constant is per site, and is to be multiplied by both coverages. The adsorbate's atoms vibrate harmonically on a rigid slab, with imaginary modes and those under 50 cm⁻¹ raised to that, which understates the entropy of what is loosely bound.", "°C": [200, 300, 400], "forward": {"rev-vdW-DF2_zero_point_change_to_the_top_eV": -0.03, "rev-vdW-DF2_prefactor_over_the_top_at_300_°C_per_s": "2.0e+12", "log10_rate_constant_per_s": {"rev-vdW-DF2": [5.4, 6.7, 7.5], "r²SCAN+rVV10": [4.8, 6.1, 7.0], "optB88-vdW": [5.3, 6.5, 7.4], "RPBE": [4.3, 5.7, 6.7], "range": [1.1, 1.0, 0.8], "range_without_RPBE": [0.6, 0.6, 0.5]}}, "backward": {"rev-vdW-DF2_zero_point_change_to_the_top_eV": -0.02, "rev-vdW-DF2_prefactor_over_the_top_at_300_°C_per_s": "4.5e+12", "log10_rate_constant_per_s": {"rev-vdW-DF2": [0.1, 2.3, 3.9], "r²SCAN+rVV10": [-0.8, 1.5, 3.2], "optB88-vdW": [0.6, 2.7, 4.2], "RPBE": [2.6, 4.4, 5.6], "range": [3.4, 2.9, 2.4], "range_without_RPBE": [1.4, 1.2, 1.0]}}}, "in_rev-vdW-DF2": {"apart": {"Ti(CH3CH(CH3)O)2*": "Ti to 3 Si and 3 Ti; O to 1 Ti (×2)", "Ti(CH3CH(CH3)O)*": "Ti to 3 Si and 4 Ti; O to 1 Ti", "CH3CH(CH3)O*": "O to 3 Ti"}, "along_the_path": {"before": {"eV_against_the_top_on_the_structures_mesh": -0.59, "parting_Ti1–O23_Å": 1.99, "bonded": "Ti to 3 Si and 3 Ti; O to 1 Ti (×2)"}, "top": {"eV_against_the_top_on_the_structures_mesh": 0.0, "parting_Ti1–O23_Å": 3.4, "bonded": "Ti to 3 Si and 4 Ti; O to 1 Ti (×2)"}, "after": {"eV_against_the_top_on_the_structures_mesh": -1.1, "parting_Ti1–O23_Å": 4.29, "bonded": "Ti to 3 Si and 4 Ti; O to 1 Ti; O to 3 Ti"}}, "at_the_top": {"bonds_to_the_slab_Å": {"Ti1–Ti(s)": [2.52, 2.86, 3.08, 3.3], "Ti1–Si(s)": [2.62, 2.63, 2.66], "O12–Ti(s)": [2.03], "O23–Ti(s)": [1.82]}, "own_bonds_Å": {"C2–C6": 1.52, "C6–C8": 1.53, "Ti1–O12": 2.03, "C6–O12": 1.44, "C13–C17": 1.53, "C17–C19": 1.53, "C17–O23": 1.41}, "bader_charge_e": -0.16, "bader_charges_e": {"Ti1": 1.13, "C2": 0.03, "C6": 0.49, "C8": -0.03, "O12": -1.16, "C13": 0.01, "C17": 0.55, "C19": -0.01, "O23": -1.15}, "work_function_eV": {"clean": 4.54, "with_it": 3.42}, "d_band_centre_of_the_bonded_atoms_when_clean_eV": 1.02, "moment_of_the_cell_μB": {"clean": 2.07, "with_it": 1.24}, "largest_move_of_a_slab_atom_Å": 0.31, "wavenumbers_cm-1": "20 48 56 64 76 87 89 136 144 149 162 203 231 242 267 287 290 313 333 384 410 440 504 511 522 812 829 883 890 903 910 914 985 1081 1091 1101 1117 1140 1143 1288 1297 1300 1311 1319 1334 1340 1357 1407 1417 1425 1428 1435 1442 1453 1460 2793 2826 2835 2867 2874 2931 2941 2969 2978 3004 3011 3014 3017 3027", "structure_Å": "Ti1 0.00 0.00 1.22; C2 -0.32 -3.07 4.05; H3 -0.27 -4.03 3.51; H4 -0.92 -3.21 4.96; H5 0.70 -2.78 4.33; C6 -0.95 -2.02 3.15; H7 -1.96 -2.34 2.85; C8 -1.03 -0.64 3.79; H9 -0.02 -0.27 4.05; H10 -1.54 0.09 3.12; H11 -1.62 -0.65 4.72; O12 -0.14 -1.88 1.96; C13 5.25 0.97 3.11; H14 5.74 0.69 4.06; H15 5.93 0.62 2.30; H16 5.16 2.07 3.06; C17 3.89 0.30 2.97; H18 3.26 0.60 3.83; C19 3.98 -1.22 2.91; H20 4.73 -1.52 2.14; H21 3.00 -1.67 2.68; H22 4.35 -1.64 3.86; O23 3.26 0.79 1.80; Ti(s) -0.06 0.19 -1.30; Ti(s) -2.19 2.02 -0.21; Ti(s) 2.66 1.08 0.11; Ti(s) -0.51 -2.58 0.09; Si(s) -2.21 -0.63 -0.03; Si(s) 0.31 2.41 0.12; Si(s) 1.76 -1.28 -0.25"}}, "doubts": ["Some of these results are doubtful; see the notes after them."], "notes_on_the_results": {"doubts": ["Ti(CH3CH(CH3)O)2* has no spin in r²SCAN+rVV10, which would make the slab a stronger magnet. Its energy includes rev-vdW-DF2's change with spin less the clean slab's, of -0.02 eV.", "Ti(CH3CH(CH3)O)2* had the program's warning on its electronic state: unconfirmed state.", "Ti(CH3CH(CH3)O)* has no spin in r²SCAN+rVV10, which would make the slab a stronger magnet. Its energy includes rev-vdW-DF2's change with spin less the clean slab's, of -0.05 eV.", "Ti(CH3CH(CH3)O)* had the program's warning on its electronic state: unconfirmed state.", "CH3CH(CH3)O* has no spin in r²SCAN+rVV10, which would make the slab a stronger magnet. Its energy includes rev-vdW-DF2's change with spin less the clean slab's, of -0.03 eV.", "CH3CH(CH3)O* had the program's warning on its electronic state: unconfirmed state.", "On a rigid slab the saddle has no imaginary mode, so its lowest one is left out of the rates.", "The top has no spin in r²SCAN+rVV10, which would make the slab a stronger magnet. Its energy includes rev-vdW-DF2's change with spin less the clean slab's, of -0.02 eV.", "The top had the program's warning on its electronic state: unconfirmed state."]}, "run_times": ["a search for a fragment's poses with the learned potential PET-MAD (113 atoms): 1,295 s on 16 vCPUs (AMD EPYC).", "a search for a step's saddles with the learned potential PET-MAD (113 atoms): 2,295 s on 16 vCPUs (Intel Xeon).", "rev-vdW-DF2 search for a saddle and its ends in our DFT code, with the learned potential PET-MAD choosing the steps (113 atoms): 16,631 s on 16 vCPUs (Intel Xeon).", "rev-vdW-DF2 relaxation of a slab in our DFT code (90 atoms): 360 s on 16 vCPUs (AMD EPYC).", "rev-vdW-DF2 single point on a slab in our DFT code, with a search for lower electronic states, 4 runs (90 to 113 atoms): 38 to 9,352 s each on 16 vCPUs (AMD EPYC, Intel Xeon).", "r²SCAN+rVV10 single point on a slab in our DFT code, with a search for lower electronic states, 2 runs (90 to 113 atoms): 196 to 334 s each on 16 vCPUs (AMD EPYC, Intel Xeon).", "optB88-vdW single point on a slab in our DFT code, with a search for lower electronic states (90 atoms): 889 s on 16 vCPUs (AMD EPYC).", "RPBE single point on a slab in our DFT code, with a search for lower electronic states (90 atoms): 1,175 s on 16 vCPUs (AMD EPYC).", "searches for saddles and their ends with a learned potential, and not DFT (113 atoms): 22 s on one shared H100.", "rev-vdW-DF2 single point on a slab in our DFT code, with a search for lower electronic states (113 atoms): 757 s on 32 vCPUs (AMD EPYC).", "optB88-vdW single point on a slab in our DFT code, with a search for lower electronic states (113 atoms): 2,377 s on 32 vCPUs (Intel Xeon).", "RPBE single point on a slab in our DFT code, with a search for lower electronic states (113 atoms): 753 s on 32 vCPUs (AMD EPYC).", "rev-vdW-DF2 force constants of an adsorbate by finite differences in our DFT code, 4 runs (113 atoms): 983 to 3,703 s each on 16 vCPUs (AMD EPYC, Intel Xeon)."]}